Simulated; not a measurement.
{"formula": "TiNbSbO6", "space_group": "P-1", "property": "refractive index and optical absorption", "method": {"name": "r²SCAN by independent particles, moved to HSE06's gap, without excitons, local fields, phonons or spin–orbit coupling", "program": "dft", "known_error": "In our tests on 54 crystals with direct gaps over 1.2 eV, it missed the refractive index measured below the gap by 3% on average, while Abbe numbers were about a quarter too high, and absorption near the edge was often only half the measured."}, "notes": ["If p, d or f levels of Sb form a band edge, spin–orbit coupling mixes them, which can brighten a weak or forbidden transition, though not one that parity forbids, and can shrink the spread between polarisations.", "The onsets share the error of HSE06's gap. In our tests on 25 oxides of early transition metals to which it gave 2 to 4 eV, HSE06 missed the measured gap, mostly an edge of absorption, by 0.4 eV on average, and was usually too wide.", "Coordinates of k are in the reciprocal axes of the conventional cell.", "The remaining notes are on the crystal's structure and ground state.", "The gap in r²SCAN is typically 20 to 30% too narrow, by our tests."], "structure": {"cell": {"a": 4.847, "b": 5.523, "c": 8.641, "alpha": 91.48, "beta": 106.28, "gamma": 90.81}, "sites": [["Ti", "2i", 0.0691, 0.3227, 0.152], ["Nb", "2i", 0.4107, 0.1816, 0.848], ["Sb", "2i", 0.3011, 0.7439, 0.5014], ["O", "2i", 0.0952, 0.9237, 0.7768], ["O", "2i", 0.1754, 0.4317, 0.7751], ["O", "2i", 0.2211, 0.6531, 0.0603], ["O", "2i", 0.3397, 0.1536, 0.0622], ["O", "2i", 0.3501, 0.4164, 0.3616], ["O", "2i", 0.4852, 0.0853, 0.6358]], "relaxed_in": "r²SCAN", "starting_structure": "a calculated one from the Materials Project"}, "values": {"refractive_index_at_long_wavelengths": 2.34, "electronic_permittivity": 5.5, "refractive_index_at_589_nm": 2.45, "refractive_index_at_589_nm_by_polarisation": {"at 37° from a": 2.39, "at 26° from c": 2.43, "at 39° from b": 2.52}, "birefringence_at_long_wavelengths": 0.095, "birefringence_at_589_nm": 0.124, "abbe_number": 17, "onset_of_direct_absorption_at_1_per_μm_eV": 3.47, "onset_above_band_gap_eV": 0.03, "onset_of_direct_absorption_at_10_per_μm_eV": 3.95, "direct_absorption_at_589_nm_per_μm": 0, "efficiency_of_an_ideal_solar_cell_0.5_μm_thick_by_direct_absorption_percent": 1.4}, "ground_state": {"method": "r²SCAN", "program": "dft", "energy_above_hull_meV_per_atom": 7, "magnetic_order": "none"}, "notes_on_the_results": {"notes": ["Every transition is moved up by 0.84 eV, which makes the least direct gap 3.44 eV, as in HSE06. That is also its band gap.", "The transition across r²SCAN's least direct gap, at the zone-boundary point k = (0, 0, 0.5), is forbidden or nearly so: its Kane energy 2|p|²/m is under 0.01 eV. The first transition at that point whose mean Kane energy is 1 eV or more lies 0.05 eV higher.", "Some polarisation reaches 1 per μm at 3.45 eV, and at 3.75 eV all of them do, a spread of 0.30 eV. The first polarisation lies at 26° from c and the last at 10° from a, 90° apart.", "Up to 10 eV, the mean ε₂, smoothed by 0.1 eV, has a peak of 8.1 at 5.6 eV."]}, "run_times": {"this_property": ["HSE06 single point with band energies, 2 runs (18 atoms, 48 k-points): 25 s (bands at 6 k-points) and 98 s (bands at 1 k-point) on 16 vCPUs.", "r²SCAN single point with independent-particle optics, 2 runs (18 atoms, 72 k-points): 39 s (1 k-point for the optics, 48 empty bands) and 10 min (70 empty bands, k·p interpolation between the k-points) on 4 vCPUs (AMD EPYC).", "Together these used 77 vCPU-minutes."]}}